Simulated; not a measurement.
{"material": "amorphous Ge₂₄Si₁₀Se₄₁Te₂₅", "nominal_atomic_percent": {"Ge": 24.0, "Se": 41.0, "Si": 10.0, "Te": 25.0}, "how_its_cells_were_made": "A learned potential (a NEP) cooled 6 melts of about 100 atoms (starting temperature 1200 K) at 0.7 K/ps, under 0.3 GPa, and another, PET-MAD, annealed them. VASP, in r²SCAN+rVV10 without spin, then relaxed each glass's atoms and volume at 0 K. The melts were cooled under a load, which was chosen to bring six trial glasses near their measured densities. So fast a quench leaves more disorder than a real glass has, and the composition may really crystallise or unmix.", "cell": "Number 6 of 6. One cell's values scatter about the glass's.", "atoms_in_the_cell": {"Ge": 24, "Se": 41, "Si": 10, "Te": 25}, "structure": {"method": "A learned potential's quench, last relaxed in r²SCAN+rVV10 by our DFT code.", "cubic_cell_side_angstrom": 14.525, "positions_angstrom": {"Ge": [[5.19, 6.84, 11.69], [1.88, 5.22, 10.33], [10.88, 6.13, 10.24], [10.34, 2.57, 8.17], [7.38, 6.25, 4.21], [2.67, 10.44, 6.81], [8.76, 8.04, 1.17], [9.42, 3.48, 4.3], [14.33, 10.76, 0.6], [4.16, 13.61, 1.92], [14.16, 10.07, 5.73], [0.51, 4.77, 13.74], [0.09, 11.45, 12.18], [6.04, 1.93, 0.52], [2.02, 12.98, 6.56], [1.43, 1.26, 9.27], [11.29, 9.9, 3.3], [0.86, 3.76, 7.23], [3.64, 3.04, 2.96], [14.13, 7.29, 1.48], [13.16, 11.43, 8.68], [9.25, 14.17, 7.79], [9.44, 5.39, 7.04], [9.28, 0.51, 13.63]], "Se": [[0.6, 6.87, 12.46], [4.31, 0.1, 14.19], [3.38, 6.39, 3.29], [11.72, 9.48, 5.58], [13.28, 11.16, 2.68], [0.8, 5.19, 1.5], [9.6, 6.61, 4.93], [10.21, 13.09, 5.9], [1.85, 1.7, 1.84], [11.12, 4.36, 2.58], [7.4, 13.02, 8.75], [10.95, 7.69, 12.02], [14.21, 9.41, 8.24], [9.34, 2.77, 14.31], [2.35, 0.6, 5.44], [5.23, 11.59, 1.18], [10.6, 7.23, 8.22], [14.17, 1.8, 7.73], [11.56, 3.95, 6.77], [8.68, 9.76, 14.06], [8.29, 6.22, 14.21], [8.01, 13.55, 0.5], [0.87, 3.98, 4.88], [7.17, 4.17, 3.16], [11.03, 7.97, 1.93], [2.13, 12.7, 2.8], [1.64, 9.11, 0.91], [9.38, 11.31, 2.97], [5.99, 6.52, 6.2], [9.56, 1.13, 3.21], [8.02, 9.79, 6.29], [2.34, 7.09, 6.57], [13.0, 10.06, 13.31], [8.03, 0.73, 11.62], [8.38, 1.75, 7.08], [4.29, 7.72, 13.76], [4.81, 10.78, 8.1], [13.77, 12.84, 10.49], [11.52, 14.17, 13.62], [14.26, 7.42, 3.96], [6.57, 12.75, 5.14]], "Si": [[4.16, 7.35, 5.2], [8.62, 11.68, 5.11], [2.16, 8.37, 13.26], [6.01, 12.98, 14.07], [7.96, 13.06, 10.95], [10.56, 2.41, 1.71], [1.26, 0.25, 3.46], [5.98, 10.78, 6.19], [8.77, 7.9, 12.72], [1.5, 6.19, 4.61]], "Te": [[14.43, 5.87, 8.38], [10.1, 11.79, 11.51], [2.28, 2.97, 13.08], [0.79, 12.97, 14.16], [6.79, 4.29, 9.41], [5.92, 11.86, 11.85], [9.35, 3.94, 10.38], [13.25, 0.36, 3.56], [6.75, 8.29, 2.73], [2.83, 13.63, 8.96], [7.28, 8.07, 10.72], [5.75, 4.27, 11.96], [4.22, 9.87, 4.55], [10.62, 10.84, 9.01], [3.09, 3.2, 8.52], [0.37, 1.38, 11.62], [2.09, 10.02, 11.34], [3.68, 7.14, 9.64], [12.93, 4.46, 10.63], [11.25, 0.41, 9.24], [12.53, 4.11, 13.51], [13.81, 12.83, 6.51], [12.77, 1.28, 0.82], [5.57, 0.97, 3.1], [4.42, 4.13, 0.54]]}}, "density": {"method": "The volume that VASP's r²SCAN+rVV10 gave after the learned potential's quench.", "known_error": "It was about 4% under the measured density in 32 chalcogenide glasses and films.", "g_per_cm3": 4.58}, "thermal_conductivity": {"method": "Calculated by the harmonic theory of Allen and Feldman, in r²SCAN+rVV10 without spin, by our plane-wave PAW DFT code. That relaxed the cell's atoms again at its volume, to 0.003 eV/Å, and found its force constants by perturbation theory, at 300 eV and Γ. They were interpolated to 4×4×4 wavevectors, with the long-ranged forces of the Born charges. A mode's diffusivity sums its couplings to the others by the heat flux, and we gave that sum's delta function a Gaussian's standard deviation of 0.38 meV, which is four spacings of the lower half of the modes. The modes have Bose–Einstein statistics, and the structure is frozen at every temperature. Anharmonicity, the long free paths of sound waves, any electrons' heat and a film's interfaces are left out.", "known_error": "It usually reads low, and it failed its check on changes. For about 35 chalcogenide glasses and films at room temperature, it gave a median of about 0.75 of the measured value, and 0.6 to 1.15 for eight in ten. Most bulk selenides read about 0.7, as did Ge₂Sb₂Te₅, the best-measured film, while one laboratory's films and two Te-rich glasses mostly read high. It followed the changes among bulk Ge–Ga–Se glasses, but among like tellurides it did worse than assuming none. Other temperatures are unchecked, and many such glasses soften or crystallise below 600 K.", "at_300_k_w_per_m_k": 0.143, "along_x_y_and_z_at_300_k_w_per_m_k": [0.14, 0.128, 0.162], "by_temperature_w_per_m_k": {"100 K": 0.132, "150 K": 0.138, "200 K": 0.141, "250 K": 0.142, "300 K": 0.143, "400 K": 0.144, "500 K": 0.145, "600 K": 0.145}}, "dielectric_response": {"method": "Perturbation theory in r²SCAN+rVV10 by our DFT code, on one shifted k-point, with the ions' part from the harmonic modes at Γ. One soft mode can dominate that part in a cell.", "known_error": "These weren't checked against measurements, and defect levels in a quenched cell's gap can inflate them. In 99 chalcogenide cells the electronic constant was a median 6% above that of a method in VASP, and the static one 9%. In this cell, the program warned that the k-points may be too few for this response.", "electronic_dielectric_constant": 9.41, "static_dielectric_constant": 15.3, "mean_born_charges_e": {"Ge": 2.33, "Se": -1.54, "Si": 2.43, "Te": -0.69}}, "run_times": ["r²SCAN+rVV10 relaxation, perturbation theory with a field and Allen–Feldman sums in our DFT code (100 atoms): 1,004 s on 16 vCPUs (AMD EPYC)."]}